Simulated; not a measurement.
{"formula": "ZnGa2", "space_group": "I4/mmm", "property": "optical response and colour of a metal", "method": {"name": "r²SCAN", "program": "dft", "known_error": "In our tests on 21 metals, its reflectance near 633 nm missed the measured one by 4 percentage points in the median, but by 19 to 28 in copper, TiN and AuAl₂, and in an earlier test by 38 in VN."}, "notes": ["The spectrum is that of independent particles, without local fields or spin–orbit coupling. The free electrons' damping isn't calculated, but taken as 0.1 eV. The transitions between bands are smeared by 0.1 eV, and their lifetimes, which would smooth peaks and dips, are left out.", "A reflectance is a flat surface's at normal incidence, and the colour is that of its mirror reflection in daylight. They and ε are means over polarisations. The film is free-standing and has that mean ε, and the sunlight is AM1.5G. The sphere is far smaller than the wavelength, and a value for a range is a mean over photon energy.", "The lowest plasmon is taken as the first energy at which ε₁ rises through zero with an ε₂ under 2, or under 5 if that zero is sharp. The strongest peak of energy loss can lie far higher. Over 8 eV ε₁ often grazes zero, so the plasmon can be many eV wide, and another zero could have counted. Its energy hasn't been tested against measurement."], "structure": {"cell": {"a": 2.859, "c": 12.147}, "sites": [["Zn", "2a", 0, 0, 0], ["Ga", "4e", 0, 0, 0.3391]], "relaxed_in": "r²SCAN", "starting_structure": "a calculated one from the Alexandria database"}, "values": {"unscreened_plasma_energy_of_free_electrons_eV": 12.05, "least_unscreened_plasma_energy_over_polarisations_eV": 11.63, "polarisation_of_plasmon_and_onset": "none, as they are those of the mean ε", "lowest_plasmon_eV": 13.56, "interband_onset_eV": null, "reflectance_percent": {"450 nm": 92, "550 nm": 92, "633 nm": 92, "650 nm": 92}, "permittivity_at_633_nm": {"ε1": -57, "ε2": 19}, "interband_ε2": {"0.5 eV": 71, "0.75 eV": 48, "1 eV": 70, "1.25 eV": 66, "1.5 eV": 38, "2 eV": 16, "3 eV": 4.9, "5 eV": 0.98}, "plasmonic_quality_−ε1/ε2_at_633_nm": 3.0, "colour_CIELAB": {"L*": 97, "a*": 0, "b*": 0, "C*": 0}, "sunlight_absorbed_by_an_opaque_piece_percent": 8, "daylight_through_a_10_nm_film_percent": 9, "width_of_hyperbolic_range_eV": 0.0, "absorption_of_a_small_sphere_in_water_um2_per_um3": {"400 to 700 nm": 2.2, "700 to 1350 nm": 0.65}, "mean_interband_ε2_from_800_to_2500_nm": 58}, "ground_state": {"method": "r²SCAN", "program": "dft", "energy_above_hull_meV_per_atom": 120, "magnetic_order": "none"}, "notes_on_the_results": {"notes": ["The free electrons' plasma energy is 12.05 eV (12.3 across c and 11.6 along c). With the transitions between bands, the lowest plasmon lies at 13.56 eV, where the mean ε₁ rises through zero and ε₂, with the free electrons' part, is 0.27.", "Up to 8 eV, the mean ε₂ of the transitions between bands has a local peak of 82 at 1.1 eV. It is already over 1 at 0.3 eV, the lowest energy that is looked at, so no onset is given. A clear window, in which it stays under 1 just above the plasmon, is looked for only where the plasmon lies under 5 eV.", "The absorption of a small sphere of it in water has no strong, clear peak between 0.5 and 5 eV, but rises to 24 μm² per μm³ by 5 eV. The sphere's plasmon needs ε₁ near −3.5 and a small ε₂.", "The remaining notes are on the crystal's structure and ground state.", "Another structure of this formula, one built by analogy in space group Fddd, lies 28 meV per atom below the crystal."]}, "run_times": {"this_property": ["r²SCAN single point with independent-particle optics (3 atoms, 1,125 k-points, 36 bands, k·p interpolation between the k-points): 32 s on 4 vCPUs (AMD EPYC)."]}}